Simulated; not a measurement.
{"formula": "V3Rh4Pt", "space_group": "Pmma", "property": "Bader charges", "method": {"name": "r²SCAN, with Bader's analysis of the density", "program": "our DFT code", "known_error": "In our tests on over 100 crystals, our DFT code's and VASP's mean charges of an element differed by 0.01 e in the median, and by about 0.3 e at most, in perchlorates, where our DFT code's match a calculation with all the electrons."}, "notes": ["Sites are numbered by element in the order of the structure's list, and are given only where an element's atoms differ by 0.05 e or more.", "A Bader charge is not an oxidation state: in a salt it's usually smaller, and in an alloy it also counts how the atoms share the space.", "Our own script averages the atoms' charges, and gives any maximum of the density on a bond between two like atoms of a non-metal or metalloid to those atoms.", "Electrons between the atoms, as in an electride, count as an atom's unless the density has a maximum there.", "The values leave out spin–orbit coupling.", "The remaining notes are on the crystal's structure and ground state.", "r²SCAN can give a metal moments that are too large, or that the real one lacks, and can choose the wrong order."], "values": {"mean_charges_e": {"V": 1.12, "Rh": -0.65, "Pt": -0.73}, "charges_of_unlike_sites_e": {"V1": 1.16, "V2": 1.03, "V3": 1.16}, "mean_basin_volumes_Å3": {"V": 9.8, "Rh": 15.9, "Pt": 16.7}}, "structure": {"cell": {"a": 8.651, "b": 5.454, "c": 4.638}, "sites": [["V", "2a", 0, 0, 0], ["V", "2e", 0.25, 0, 0.3465], ["V", "2f", 0.25, 0.5, 0.3317], ["Rh", "4h", 0, 0.2453, 0.5], ["Rh", "4k", 0.25, 0.2511, 0.8439], ["Pt", "2b", 0, 0.5, 0]], "relaxed_in": "r²SCAN", "starting_structure": "a calculated one from the Alexandria database"}, "ground_state": {"method": "r²SCAN", "program": "our DFT code", "energy_above_hull_meV_per_atom": 64, "magnetic_order": "antiferromagnetic"}, "run_times": {"this_property": ["Our DFT code, r²SCAN single point with Bader charges (32 atoms, 240 k-points, spin-polarised): 60 s on 16 vCPUs (AMD EPYC)."]}}